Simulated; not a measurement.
{"formula": "NaAs", "space_group": "P2_1/c", "property": "spin–orbit splittings at the band edges", "method": {"name": "r²SCAN with spin–orbit coupling", "program": "dft", "known_error": "In our tests on 11 semiconductors with no atom heavier than tellurium, r²SCAN's split-off energies were typically 5% under the measured ones (in Carrier and Wei, arXiv:cond-mat/0403409), while its gaps are usually too narrow, and its spin splittings have had only one test against measurement (Sakano et al., arXiv:1205.3005)."}, "notes": ["The bands, and so the gap, were made self-consistent with spin–orbit coupling, with no atom moved.", "The crystal has an inversion, which with time reversal keeps every level twofold, so no band's spins are split.", "Coordinates of k are in the reciprocal axes of the conventional cell."], "values": {"r²SCAN_gap_without_the_coupling_eV": 0.9, "r²SCAN_gap_with_the_coupling_eV": 0.9, "valence_top_at": "near k = (0.19, 0.14, 0.08)", "conduction_bottom_at": "near k = (0.27, 0, −0.06)", "valence_spin_splitting_meV": 0, "valence_spin_splitting_coefficient_α_eV_Å": 0, "conduction_spin_splitting_meV": 0, "conduction_spin_splitting_coefficient_α_eV_Å": 0}, "structure": {"cell": {"a": 6.226, "b": 5.848, "c": 11.52, "beta": 116.74}, "sites": [["Na", "4e", 0.2193, 0.11, 0.3301], ["Na", "4e", 0.2348, 0.6627, 0.5323], ["As", "4e", 0.3138, 0.161, 0.619], ["As", "4e", 0.3188, 0.6068, 0.2888]], "relaxed_in": "r²SCAN", "starting_structure": "a calculated one from the Materials Project"}, "ground_state": {"method": "r²SCAN", "program": "dft", "energy_above_hull_meV_per_atom": 0, "magnetic_order": "none"}, "notes_on_the_results": {"notes": ["Without the coupling, neither edge is a threefold level that lies clear of the other bands, so no split-off energy is given.", "The remaining notes are on the crystal's structure and ground state.", "At its size, the gap in r²SCAN is typically 20 to 40% too narrow, by our tests, and can be under half the real one."]}, "run_times": {"this_property": ["r²SCAN+SOC single point with band energies (16 atoms, 48 k-points, with a search for the band edges over many further k-points): 18 s on 16 vCPUs (AMD EPYC)."]}}